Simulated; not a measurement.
{"formula": "KCdZn2(BO3)2F", "space_group": "P-31c", "property": "lattice thermal conductivity", "of": {"temperature_K": 600}, "method": {"name": "the phonons' Boltzmann equation with three-phonon, four-phonon and isotope scattering, and wave-like tunnelling between branches, on forces from r²SCAN", "program": "The DFT code, phono3py 4.13 and FourPhonon 1.3, with our own scripts for the force constants", "known_error": "In our tests near 300 K, some in PBEsol, crystals that were too anharmonic for this method or had imaginary modes came out at 0.3 to 4 times the measured value."}, "notes": ["Wavevectors q are in the reciprocal axes of the conventional cell.", "The remaining notes are on the crystal's structure and ground state.", "The gap in r²SCAN is typically 20 to 30% too narrow, by our tests."], "caution": "Some of these results are doubtful; see the notes after them.", "structure": {"cell": {"a": 5.026, "c": 15.094}, "sites": [["K", "2a", 0, 0, 0.25], ["Cd", "2b", 0, 0, 0], ["Zn", "4f", "1/3", "2/3", 0.1165], ["B", "4f", "1/3", "2/3", 0.5953], ["O", "12i", 0.0671, 0.3856, 0.5956], ["F", "2c", "1/3", "2/3", 0.25]], "relaxed_in": "r²SCAN", "starting_structure": "a measured one from the Crystallography Open Database"}, "values": {"conductivity_W_per_m_K": null}, "ground_state": {"method": "r²SCAN", "program": "dft", "energy_above_hull_meV_per_atom": 0, "magnetic_order": "none"}, "notes_on_the_results": {"notes": ["The conductivity isn't settled, since the calculation gives its phonons a mean width of 16.0% of their frequencies, counting none as over 100%, which is too wide for the method, whose limit is 8%. That width may be the method's error, since the crystal has stiff bonds, with phonons up to 1352 cm⁻¹, and where such bonds swing, as in a molecular ion, this method can overstate four-phonon scattering. Without four-phonon scattering, whose calculated rates are unsure once they are so high, the mean width would be 6.1%. The fitted force constants give no imaginary phonon.", "The solution itself came to 1.03 W/(m K), as a mean over directions. That and the figures below may be far off, and count as no values. In our tests, crystals that were too anharmonic mostly came out at 0.4 to 0.9 times their measured conductivities, but CuI at 4 times. The force constants were fitted to the forces in 54 randomly displaced supercells, with Born charges found by perturbation theory with r²SCAN.", "By direction, the solution came to 1.12 W/(m K) in the plane of a and b, and 0.86 along c.", "The heat capacity is 2.87 MJ/(m³ K). In displacements as large as classical thermal motion's, the cubic forces are 22% of the harmonic ones. The strongest bonds set that figure, which says little of a loosely held atom. Over all the modes, most of which carry little heat, the phonons' widths are on average 16.0% of their frequencies, and would be 6.1% without four-phonon scattering. Four-phonon collisions make 39% of the scattering of those that carry the heat.", "Half of the heat is carried by phonons below 55 cm⁻¹, and nine tenths below 348, in a spectrum that reaches 1352 and whose widest gap runs from 955 to 1240. Half is carried by free paths of over 8.1 nm, in modes that hold 0.41% of the heat capacity. Half is carried by phonons that are faster than 2.7 km/s, and half by those that live longer than 2.2 ps. These medians follow whichever modes still carry the heat, so more scattering can raise them.", "By frequency, in steps of 50 cm⁻¹ from zero, the shares of the heat are 44, 35, 5, 2, 3, 0, 1, 4 and 1%, with 5% above 450. By branch, counted from the lowest at each wavevector, the first 6 carry 17, 22, 7, 11, 19 and 2%, and the other 72 together 22%.", "These are the 8 modes with the largest shares of the heat on this mesh of 243 wavevectors, each with its number of equivalent wavevectors, its frequency, speed and lifetime, and their joint share: branch 5 at q = (1/9, 0, 1/3), ×12, 61 cm⁻¹, 5.3 km/s, 2.2 ps, 12.0%; branch 2 at q = (1/9, 0, 1/3), ×12, 33 cm⁻¹, 3.0 km/s, 4.8 ps, 8.2%; branch 2 at q = (1/9, 0, 0), ×6, 29 cm⁻¹, 3.3 km/s, 5.8 ps, 7.2%; branch 4 at q = (1/9, 0, 0), ×6, 56 cm⁻¹, 5.9 km/s, 1.7 ps, 6.6%; branch 1 at q = (1/9, 0, 0), ×6, 19 cm⁻¹, 2.3 km/s, 8.5 ps, 4.9%; branch 5 at q = (0, 0, 1/3), ×2, 35 cm⁻¹, 4.6 km/s, 5.2 ps, 4.2%; branch 1 at q = (1/9, 0, 1/3), ×12, 32 cm⁻¹, 2.7 km/s, 3.0 ps, 4.2%; branch 2 at q = (0, 0, 1/3), ×2, 16 cm⁻¹, 2.2 km/s, 11 ps, 1.9%. The modes nearest Γ also stand for the longer waves that the mesh misses, so their shares, and those of the lowest frequencies, depend on the mesh. The four-phonon rates are sampled at random, so the lifetime and share of a mode that is scattered mostly that way can be far off.", "It would be 47% higher without four-phonon scattering, 1% higher with one isotope of each element, and the same by relaxation times. Tunnelling between modes gives 51% of it, or 0.52 W/(m K), which is left out of the shares of the heat above. Our own correction for the longest sound waves, which phono3py's mesh samples poorly, gives 10% of the conductivity. In grains of 100 nm, whose walls scatter every phonon, it is 0.98 W/(m K), or 95% as much. That includes 0.52 W/(m K) of tunnelling, which was calculated again with the walls' scattering added to the modes' widths. Of the heat in those grains, tunnelling aside, half is carried below 56 cm⁻¹ and nine tenths below 357, and the lowest three branches carry 44%. With tunnelling, the conductivity within such a grain is 1.06 W/(m K) along a, 1.06 along b and 0.82 along c. Tunnelling isn't calculated again for the mean values without four-phonon scattering and with one isotope of each element, but is held at 0.52 W/(m K).", "By the fitted force constants, the lowest optical mode at Γ is 39 cm⁻¹, moving the atoms mostly perpendicular to c, with 38% of its kinetic energy on Cd, 31% on Zn and 26% on O; and the lowest mode of the waves that double the cell, at A, is 24 cm⁻¹, moving the atoms mostly perpendicular to c, with 31% of its kinetic energy on Zn, 29% on Cd and 24% on O. Under 40 cm⁻¹ the fit can be off by tens of cm⁻¹, and can hide a weak instability. A mode can be low because its atoms are heavy, so these shares needn't show which atom is held most loosely.", "At 600 K its phonons are strongly damped. Heat then also shifts their frequencies, which is left out, and can change the value by a third or more. The widths and the four-phonon share may be too high, and the conductivity too low, since the crystal has stiff bonds, with phonons up to 1352 cm⁻¹, and where such bonds swing, as in a molecular ion, this method can overstate four-phonon scattering.", "A separate calculation of its harmonic spectrum, by frozen waves, found no imaginary mode at its own wavevectors."]}, "run_times": {"this_property": ["Drawing of randomly displaced supercells: 2 s on 4 vCPUs (AMD EPYC).", "r²SCAN single point, 54 runs: from 8 s (78 atoms, 4 k-points) to 36 s (130 atoms, 2×2×2 k-mesh) on 16 vCPUs (AMD EPYC), summing to 13 min.", "r²SCAN single point, 4 runs (78 atoms, 3 k-points): 19 to 20 s each on 4 vCPUs (AMD EPYC), summing to 79 s.", "r²SCAN DFPT permittivity and Born charges with their ground state (26 atoms, 48 k-points, further k-points of its own for the field's response): 21 s on 16 vCPUs (AMD EPYC).", "phono3py and FourPhonon, phonon Boltzmann transport with three-phonon scattering and randomly sampled four-phonon processes, after a fit of force constants to given forces (26 atoms, 243 three-phonon q-points): 4.6 min on 16 vCPUs (AMD EPYC).", "Together these used 4.8 vCPU-hours."]}}